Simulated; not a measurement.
{"formula": "C8H7KO2Se", "space_group": "P2_1/c", "property": "orbital make-up of the electronic states", "method": {"name": "r²SCAN+rVV10, with Löwdin's projections of the states", "program": "our DFT code", "known_error": "In our tests on 61 crystals, our DFT code and VASP agreed within 0.05 eV on a centre and 1 point on a share nine times in ten, but another choice of orbitals often changes a share by 10 to 60% of itself, and typically moves a centre by 0.1 eV, or by 0.3 for an early metal's d and 0.7 for a metal's p."}, "notes": ["Our DFT code projects the states on free atoms' orbitals, made orthogonal by Löwdin's method, and our own script averages over energy, so counts and shares are approximate.", "A shell's centre is the mean energy of the middle 80% of its filled states, over all its element's atoms, and its marks are the means around their 10% and 90% points. Its count includes its share of the bonds, so a formally empty shell has one too.", "What a shell has below the lowest energy that is counted, as in the 2s bands of N, O and F, is left out, so its count can be short.", "Energies are from the valence-band top, and states are counted down to −12 eV, or −17 for K 3p. A shell may have gaps between its marks, so its centre is a mean and needn't be a level. Weight in a distant band can pull a mark far out, and the centre too.", "The shares of the highest filled and the lowest empty state are means over any states that are degenerate with them. Those within 0.3 eV can differ, since a flatter band nearby can outweigh that state.", "The rest of the states lies in shells that aren't named, such as most elements' outer s, or in no orbital, as between the atoms. Most metals' empty p shells aren't projected on, so their neighbours' counts and shares take in part of that weight.", "These states are calculated without spin–orbit coupling, which would split Se 4p.", "The remaining notes are on the crystal's structure and ground state.", "The gap in r²SCAN+rVV10 is typically 20 to 30% too narrow, by our tests."], "values": {"filled_shells": {"K 3p": {"electrons_per_atom": 6.0, "centre_eV": -12.77, "lower_mark_eV": -13.0, "upper_mark_eV": -12.6}, "H 1s": {"electrons_per_atom": 0.7, "centre_eV": -6.16, "lower_mark_eV": -10.0, "upper_mark_eV": -3.7}, "C 2p": {"electrons_per_atom": 2.7, "centre_eV": -5.55, "lower_mark_eV": -9.8, "upper_mark_eV": -1.6}, "O 2p": {"electrons_per_atom": 4.4, "centre_eV": -4.85, "lower_mark_eV": -8.2, "upper_mark_eV": -1.2}, "Se 4p": {"electrons_per_atom": 4.5, "centre_eV": -0.98, "lower_mark_eV": -4.7, "upper_mark_eV": -0.1}}, "shares_within_0.3_eV_of_the_valence_band_top_percent": {"Se 4p": 81, "C 2p": 10, "O 2p": 6, "the rest": 3}, "shares_within_0.3_eV_of_the_conduction_band_bottom_percent": {"C 2p": 56, "O 2p": 20, "Se 4p": 12, "H 1s": 1, "the rest": 11}, "shares_of_the_highest_filled_state_percent": {"Se 4p": 83, "C 2p": 12, "O 2p": 2, "the rest": 2}, "shares_of_the_lowest_empty_state_percent": {"C 2p": 52, "O 2p": 20, "Se 4p": 11, "H 1s": 1, "the rest": 16}}, "structure": {"cell": {"a": 15.015, "b": 6.972, "c": 8.417, "beta": 100.48}, "sites": [["K", "4e", 0.0632, 0.1215, 0.313], ["H", "4e", 0.2427, 0.1272, 0.1721], ["H", "4e", 0.2654, 0.654, 0.4137], ["H", "4e", 0.3385, 0.2223, 0.3059], ["H", "4e", 0.3347, 0.5266, 0.7492], ["H", "4e", 0.431, 0.0773, 0.4933], ["H", "4e", 0.4337, 0.6266, 0.4749], ["H", "4e", 0.5154, 0.5097, 0.262], ["C", "4e", 0.1531, 0.5793, 0.1327], ["C", "4e", 0.2544, 0.5628, 0.1693], ["C", "4e", 0.2952, 0.0971, 0.2761], ["C", "4e", 0.3009, 0.0046, 0.55], ["C", "4e", 0.3027, 0.6061, 0.3221], ["C", "4e", 0.3948, 0.0236, 0.584], ["C", "4e", 0.3967, 0.5887, 0.3562], ["C", "4e", 0.4423, 0.5244, 0.2369], ["O", "4e", 0.1065, 0.0584, 0.6611], ["O", "4e", 0.2489, 0.0514, 0.4055], ["Se", "4e", 0.1055, 0.6902, 0.5367]], "relaxed_in": "r²SCAN+rVV10", "starting_structure": "a measured one from the Crystallography Open Database"}, "ground_state": {"method": "r²SCAN+rVV10", "program": "our DFT code", "energy_above_hull_meV_per_atom": 214, "magnetic_order": "none"}, "notes_on_the_results": {"notes": ["The highest energy at which K 3p holds most of the states is −12.56 eV, and the next band begins 1.10 eV above that."]}, "run_times": {"this_property": ["Our DFT code, r²SCAN+rVV10 single point with density of states (76 atoms, 36 k-points, 224-point k-mesh for the density of states): 3.2 min on 16 vCPUs (AMD EPYC)."]}}